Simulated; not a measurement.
{"formula": "PaNpPu2S4", "space_group": "P2/m", "property": "relaxed structure and formation energy", "method": {"name": "r²SCAN", "program": "dft", "known_error": "On compounds of Pa to Cm in our tests, with or without rVV10, it missed over 50 measured formation enthalpies by 0.07 to 0.08 eV per atom and 147 volumes by 2.2% on average."}, "notes": ["A learned potential took the relaxation's first steps, and DFT finished it. No distortion of lower symmetry was looked for, except any that an order of spins or orbitals brings, so the crystal may be unstable against one.", "The values with spin–orbit coupling rest on a further run, with no atom moved and the spins started along c. All the others leave it out. With Pa to Cm we haven't tested the coupling's effect on the formation energy against measurement, and it can differ much between functionals and between programs.", "The hull is built from a list of measured and predicted phases of these elements, in the same method. Most of those were relaxed by a learned potential and then loosely by DFT, which in a few left the potential's cell as it was.", "In our tests the cohesive energies of Th to Cm missed by up to 1 eV per atom.", "The density takes Pu's mass number as 244.", "The states at the Fermi level are averaged over about 0.1 eV.", "A label such as Pu1 counts that element's sites, in the structure's order.", "Our list of phases has no other structure of this formula, so none was compared.", "Few compounds of Pa have been made, so a missing competing phase is likelier than usual.", "A partly filled 5f shell has several states in r²SCAN, and a calculation can end in one that is up to 0.1 eV per atom above the lowest, with another gap and another ranking of the magnetic orders. In our tests, r²SCAN's volumes for metals with moments on uranium, plutonium or americium ran from 6% too small to 15% too large.", "r²SCAN can give a metal moments that are too large, or that the real one lacks, and can choose the wrong order."], "caution": "Some of these results are doubtful; see the notes after them.", "values": {"formation_energy_eV_per_atom": -2.047, "energy_above_hull_meV_per_atom": 0, "cohesive_energy_eV_per_atom": 5.68, "band_gap_eV": 0.0, "states_at_fermi_level_per_eV_per_atom": 0.65, "unenhanced_sommerfeld_coefficient_mJ_per_K2_per_mol_of_atoms": 1.54, "density_g_per_cm3": 10.25, "volume_Å3_per_atom": 21.96, "magnetic_order": "ferrimagnetic", "kind_of_order_is_decided_in_this_method": false, "net_moment_μB_per_formula_unit": 3.27, "formation_energy_with_spin_orbit_eV_per_atom": -2.005, "band_gap_with_spin_orbit_eV": 0.0, "states_at_fermi_level_with_spin_orbit_per_eV_per_atom": 0.76, "dimensions_of_bonding": 3, "is_polar": false, "nearest_neighbours_Å": {"Pa–S": 2.79, "Np–S": 2.8, "Pu–S": 2.8}, "neighbours": {"Pa": "6 S at 2.79 Å and 2 Pa at 3.89 Å [PaS₆ octahedron]", "Np": "6 S (2 at 2.80 and 4 at 2.81 Å) [NpS₆ octahedron]", "Pu1": "6 S at 2.80 Å [PuS₆ octahedron]", "Pu2": "6 S (4 at 2.81 and 2 at 2.82 Å) [PuS₆ octahedron]", "S1": "1 Pa at 2.79 Å, 3 Pu (2 at 2.80 and 1 at 2.82 Å) and 2 Np at 2.81 Å", "S2": "2 Pa at 2.79 Å, 3 Pu (1 at 2.80 and 2 at 2.81 Å) and 1 Np at 2.80 Å"}, "shortest_distances_of_other_pairs_Å": {"Np–Np": 3.89, "Pu–Pu": 3.89, "Pa–Pu": 3.91, "Np–Pu": 3.91}, "lowest_mixture_of_other_formulas": [{"formula": "PuS", "space_group": "R-3m", "share_of_atoms": 0.5, "formation_energy_eV_per_atom": -2.183, "structure_is_from": "the Materials Project"}, {"formula": "PaNpS2", "space_group": "R-3m", "share_of_atoms": 0.5, "formation_energy_eV_per_atom": -1.91, "structure_is_from": "Alexandria"}], "energy_above_that_mixture_meV_per_atom": 0}, "structure": {"cell": {"a": 7.014, "b": 3.887, "c": 6.795, "beta": 108.53}, "sites": [["Pa", "1a", 0, 0, 0], ["Np", "1e", 0.5, 0.5, 0], ["Pu", "1f", 0, 0.5, 0.5], ["Pu", "1g", 0.5, 0, 0.5], ["S", "2m", 0.2478, 0, 0.7503], ["S", "2n", 0.2486, 0.5, 0.2489]], "relaxed_in": "r²SCAN", "before_relaxation": {"source": "a calculated one from the Alexandria database", "left_out_as_compressed": true, "compared_with": "the relaxed cell, which is over 3% larger"}}, "notes_on_the_results": {"notes": ["Through its 6 S, Pa shares edges with 2 Pa, 4 Np and 6 Pu, and corners with 6 Pu. Through its 6 S, Np shares edges with 4 Pa, 2 Np and 6 Pu, and corners with 6 Pu. Through its 6 S, Pu1 shares edges with 4 Pa, 2 Np and 6 Pu, and corners with 6 Np. Through its 6 S, Pu2 shares edges with 2 Pa, 4 Np and 6 Pu, and corners with 6 Pa.", "The formation energy is relative to tetragonal Pa, α-Np, distorted δ-Pu (not its usual form, antiferromagnetic in r²SCAN, unlike the real metal) and orthorhombic S₈.", "The moments on protactinium, neptunium and plutonium are the spins alone, without the orbital moment, which opposes the spin and is usually as large or larger. The real moments on protactinium, neptunium and plutonium, and their order, may be quite different, and in many such metals they vanish. With five 5f electrons plutonium's real moment is about 1 μB at most, and with six it is zero, so a larger spin here doesn't mean a larger real moment.", "Protactinium, neptunium and plutonium have no stable isotopes, so this crystal is radioactive.", "The magnetic order is undecided, since the lowest states are too close to rank with confidence.", "DFT can miss strong correlation in the 5f bands of protactinium, neptunium and plutonium, so the real states at the Fermi level may be quite different."]}, "run_times": {"relaxation_and_ground_state": ["The learned potential PET-OMat, first guess at the structure, which DFT may not use (8 atoms): 8 s on 4 vCPUs (AMD EPYC).", "r²SCAN single point (8 atoms, 54 k-points, spin-polarised): 2.0 min on 4 vCPUs (Intel Xeon).", "r²SCAN single point, 24 runs (spin-polarised): from 43 s (8 atoms, 250 k-points, light settings) to 10 min (16 atoms, 280 k-points) on 16 vCPUs, summing to 52 min.", "r²SCAN relaxation, 3 runs (spin-polarised): from 4.2 min (8 atoms, 240 k-points, 7 steps) to 5.8 min (16 atoms, 120 k-points, 6 steps) on 16 vCPUs (Intel Xeon), summing to 14 min.", "r²SCAN single point with band energies (8 atoms, 560 k-points, bands at 354 k-points, spin-polarised): 3.5 min on 16 vCPUs (Intel Xeon).", "r²SCAN single point with density of states (8 atoms, 96 k-points, 768-point k-mesh for the density of states, spin-polarised): 54 s on 16 vCPUs (Intel Xeon).", "r²SCAN+SOC single point with density of states (8 atoms, 96 k-points, 768-point k-mesh for the density of states): 8.9 min on 16 vCPUs (Intel Xeon).", "Together these used 21 vCPU-hours."]}}